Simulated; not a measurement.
{"step": "Ir(cyclo[CCH2CH2CHCHCH2CH2CH])(EtCp)* → Ir(EtCp)* + cyclo[CCH2CH2CHCHCH2CH2CH]*", "abbreviations": {"EtCp": "ethylcyclopentadienyl, C7H9"}, "face": "Ir(100)", "about": "Part of a network of reactions for the thermal atomic layer deposition of Ir on itself. The slab was cut from the crystal at rev-vdW-DF2's lattice (a = 3.859 Å), and is 7.7 Å thick, with its lowest 60% of atoms held. In rev-vdW-DF2 its surface energy is 22% above that of the lowest face that was tried, (111). In rev-vdW-DF2's tests of this slab with Cl, CO and an adatom, a finer k-mesh than the energies' moved an energy of adsorption by up to 0.009 eV (0.5%), a wider cell (where the site was the same) by 0.02 eV (0.9%), and more held layers by 0.06 eV (3.3%), where the percentages are of those energies' mean size. This face is as it was cut. A real clean Ir(100) takes on a denser, nearly hexagonal top layer, which many adsorbates undo, and which wasn't calculated.", "method": "Plane-wave PAW DFT in our DFT code. rev-vdW-DF2 made the structures and vibrations, from starts that learned potentials proposed, and r²SCAN+rVV10, optB88-vdW and RPBE are single points on those structures. optB88-vdW is close kin to rev-vdW-DF2, so their agreement shows little, and RPBE has no dispersion, so it binds large fragments too weakly. A star marks what is adsorbed. Each fragment is alone in its cell on a clean face, where a film that grows is crowded and rough. Energies are electronic, with no zero-point energy unless they say so. The slab is Ir125, with its lowest 75 atoms held, in a cell of 1.86 nm² by 27.5 Å, with a dipole correction. Its k-mesh is 2×2 shifted for structures and 3×3 shifted for energies, which are extrapolated from a Gaussian smearing of 0.2 eV. Each energy had a search for lower electronic states. rev-vdW-DF2's also tested for a magnet, and the other methods have spin only where it found one. Wavenumbers are with the slab held still, so by the reduced mass the stretch of a bond to one of its atoms is too low, by up to about half where that atom is much the lighter. Reactants and products are each at their lowest found, and apart, from runs that aren't among those timed here. Atoms count as bonded within 1.22 times the sum of their covalent radii plus 0.1 Å, and hollows of different stacking aren't told apart.", "search": "The learned potential PET-MAD began 32 scans, and refined the lowest, which it also tried at 24 other places. Another learned potential climbed from 32 copies of the lowest tops. DFT tried 3 of the lowest paths, and a lower one may exist. Moves between sites and conformers are taken to be faster than the step. One calculator jumped between all these structures, which is the likely cause of any warning on its trajectory's energy.", "known_errors": ["Against 15 barriers of small molecules on Ru, Rh, Ir and NiAl, derived from measurements (three are those of functionals that match molecular beams, one of them RPBE), the mean absolute error was 0.41 eV (46% of the mean size) in rev-vdW-DF2, 0.50 (55%) in r²SCAN+rVV10, 0.35 (39%) in optB88-vdW and 0.16 (18%) in RPBE. On average rev-vdW-DF2 put the 7 from the gas 0.56 eV (77%) too low, the 5 splittings on the surface 0.29 eV (31%) too low and the 3 recombinations 0.28 eV (22%) too high. In rev-vdW-DF2, 29 differences between them of over 0.2 eV (0.87 on average) were 58% off, and 86% had the right sign. So rev-vdW-DF2 missed our pass mark (0.2 eV and 25%, with differences under 50% off and 85% right in sign). RPBE met it. Trends between faces are barely tested. No measured case had a halogen, a precursor or a large ligand, or was on Mo or a silicide.", "In all 26 whole reactions that were checked against tabulated enthalpies (of metal halides, carbonyls and RuO₄), all four methods put the way from the gaseous precursor to the film too far uphill, by a mean 1.6 to 1.9 eV a molecule (47% to 57% of the mean size). Their spread doesn't show this error, and how it's shared among the steps is unknown.", "A random 162 steps were searched again on PET-MAD alone, about three times as hard and from another seed. In rev-vdW-DF2 its top was over 0.1 eV lower (about 14% of a typical barrier) in 24, and that much higher in 11. Only 10 of the lower ones were converged saddles that lead to the products, and those were at most 0.5 eV lower.", "As a test of the program alone, VASP made r²SCAN+rVV10 single points on the same structures for 1099 steps of smaller fragments without spin. Its barriers differed from our DFT code's by a mean 0.004 eV (0.6% of their mean size), and by at most 0.03."], "outcome": "The top is a saddle that was converged on DFT's forces, with a negative curvature along its mode. DFT relaxations from its two sides gave the structures before and after it. Those could stop at 0.05 eV/Å, so either may be a shelf and no true minimum.", "top_above_the_reactants_eV": {"rev-vdW-DF2": 1.04, "r²SCAN+rVV10": 0.99, "optB88-vdW": 1.0, "RPBE": 0.92, "range": "0.12 eV, 12% of their mean size (0.05 eV without RPBE)"}, "reaction_energy_eV": {"rev-vdW-DF2": -0.21, "r²SCAN+rVV10": -0.27, "optB88-vdW": -0.27, "RPBE": -1.06, "range": "0.85 eV, 188% of their mean size (0.06 eV without RPBE)", "signs": "agree"}, "rates": {"about": "By transition-state theory, at kT/h over the highest in free energy of the top and the two sides, with no tunnelling, diffusion or count of equivalent paths. Where two fragments meet, a constant is per site, and is to be multiplied by both coverages. The adsorbate's atoms vibrate harmonically on a rigid slab, with imaginary modes and those under 50 cm⁻¹ raised to that, which understates the entropy of what is loosely bound.", "°C": [200, 300, 400], "forward": {"rev-vdW-DF2_zero_point_change_to_the_top_eV": -0.04, "rev-vdW-DF2_prefactor_over_the_top_at_300_°C_per_s": "4.4e+12", "log10_rate_constant_per_s": {"rev-vdW-DF2": [2.0, 3.8, 5.2], "r²SCAN+rVV10": [2.4, 4.2, 5.5], "optB88-vdW": [2.3, 4.2, 5.4], "RPBE": [3.2, 4.9, 6.0], "range": [1.2, 1.1, 0.8], "range_without_RPBE": [0.4, 0.4, 0.3]}}, "backward": {"rev-vdW-DF2_zero_point_change_to_the_top_eV": -0.08, "rev-vdW-DF2_prefactor_over_the_top_at_300_°C_per_s": "1.5e+11", "log10_rate_constant_per_s": {"rev-vdW-DF2": [-1.3, 0.8, 2.4], "r²SCAN+rVV10": [-1.4, 0.8, 2.3], "optB88-vdW": [-1.5, 0.7, 2.2], "RPBE": [-9.1, -5.6, -3.1], "range": [7.8, 6.4, 5.5], "range_without_RPBE": [0.2, 0.1, 0.2]}}}, "in_rev-vdW-DF2": {"apart": {"Ir(cyclo[CCH2CH2CHCHCH2CH2CH])(EtCp)*": "Ir to 4 Ir; C to 1 Ir (×8)", "Ir(EtCp)*": "Ir to 4 Ir", "cyclo[CCH2CH2CHCHCH2CH2CH]*": "C to 2 Ir (×2); C to 1 Ir (×2); H to 1 Ir"}, "along_the_path": {"before": {"eV_against_the_top_on_the_structures_mesh": -0.35, "parting_Ir1–C18_Å": 2.11, "bonded": "Ir to 4 Ir; C to 1 Ir (×7); C to 2 Ir; H to 1 Ir"}, "top": {"eV_against_the_top_on_the_structures_mesh": 0.0, "parting_Ir1–C18_Å": 3.1, "bonded": "Ir to 4 Ir; C to 1 Ir (×5); C to 2 Ir (×2); H to 1 Ir"}, "after": {"eV_against_the_top_on_the_structures_mesh": -0.02, "parting_Ir1–C18_Å": 3.19, "bonded": "Ir to 4 Ir; C to 1 Ir (×5); C to 2 Ir (×2); H to 1 Ir"}}, "at_the_top": {"bonds_to_the_slab_Å": {"Ir1–Ir(s)": [2.44, 2.45, 2.54, 2.65], "C9–Ir(s)": [2.19], "C10–Ir(s)": [2.12], "C12–Ir(s)": [2.16], "C18–Ir(s)": [2.06, 2.09], "C19–Ir(s)": [2.17], "C27–Ir(s)": [2.16, 2.34], "H28–Ir(s)": [1.85], "C29–Ir(s)": [2.17]}, "own_bonds_Å": {"C2–C6": 1.53, "C6–C9": 1.52, "C9–C10": 1.52, "C10–C12": 1.51, "C12–C14": 1.47, "Ir1–C16": 2.07, "C9–C16": 1.51, "C14–C16": 1.46, "C18–C19": 1.51, "C19–C21": 1.53, "C21–C24": 1.54, "C24–C27": 1.52, "C27–H28": 1.19, "C27–C29": 1.45, "C29–C31": 1.51, "C18–C34": 1.53, "C31–C34": 1.54}, "bader_charge_e": -0.46, "bader_charges_e": {"Ir1": 0.05, "C2": 0.02, "C6": 0.06, "C9": -0.06, "C10": -0.1, "C12": -0.09, "C14": -0.08, "C16": -0.13, "C18": -0.21, "C19": -0.12, "C21": 0.04, "C24": 0.04, "C27": -0.18, "C29": -0.07, "C31": 0.05, "C34": 0.03}, "work_function_eV": {"clean": 5.81, "with_it": 4.43}, "d_band_centre_of_the_bonded_atoms_when_clean_eV": -2.03, "largest_move_of_a_slab_atom_Å": 0.72, "wavenumbers_cm-1": "52 84 97 104 110 130 134 141 150 154 166 181 224 226 234 255 275 283 302 343 376 382 414 436 464 480 530 572 574 618 634 667 678 739 753 758 764 776 778 810 819 837 850 879 903 909 918 931 937 939 951 958 985 1016 1019 1025 1028 1048 1077 1086 1088 1131 1135 1162 1177 1188 1196 1215 1224 1247 1250 1256 1266 1267 1289 1289 1302 1313 1313 1359 1372 1387 1409 1411 1421 1435 1437 1439 2051 2734 2796 2869 2891 2903 2909 2919 2919 2922 2924 2952 2955 2968 2969 2973 2981 2992 3005 3102", "structure_Å": "Ir1 0.00 0.00 1.56; C2 3.21 -1.09 3.69; H3 3.60 -0.58 2.80; H4 2.50 -0.41 4.19; H5 4.05 -1.25 4.38; C6 2.56 -2.42 3.33; H7 3.30 -3.07 2.82; H8 2.27 -2.96 4.26; C9 1.32 -2.34 2.46; C10 0.70 -3.67 2.06; H11 1.09 -4.55 2.60; C12 -0.80 -3.51 2.07; H13 -1.39 -4.28 2.57; C14 -1.08 -2.14 2.55; H15 -2.05 -1.88 2.96; C16 0.16 -1.50 2.98; H17 0.22 -1.03 3.97; C18 -0.90 2.96 1.72; C19 0.51 3.46 1.94; H20 1.20 2.62 2.21; C21 0.62 4.49 3.06; H22 1.69 4.70 3.24; H23 0.24 4.03 3.99; C24 -0.08 5.84 2.82; H25 -0.30 6.32 3.79; H26 0.63 6.51 2.30; C27 -1.36 5.82 2.00; H28 -1.72 6.95 1.87; C29 -2.52 5.01 2.29; H30 -3.49 5.53 2.17; C31 -2.50 3.97 3.39; H32 -3.54 3.73 3.67; H33 -2.03 4.41 4.29; C34 -1.76 2.69 2.95; H35 -2.52 1.93 2.69; H36 -1.15 2.27 3.76; Ir(s) -1.43 1.71 0.13; Ir(s) -1.59 -1.13 0.09; Ir(s) 1.31 1.53 0.01; Ir(s) 1.67 -1.44 0.50; Ir(s) 1.24 -3.92 0.03; Ir(s) -1.46 -3.82 0.04; Ir(s) -1.63 4.38 0.41; Ir(s) 1.24 4.26 0.06; Ir(s) -1.48 7.10 0.04"}}, "notes": ["Whatever has over nine atoms other than H is in a wider cell than the rest. Each energy is taken against its own cell's clean slab."], "doubts": ["Some of these results are doubtful; see the notes after them."], "notes_on_the_results": {"doubts": ["Ir(cyclo[CCH2CH2CHCHCH2CH2CH])(EtCp)* has a ring that lies on the slab, and holds its Ir by only one carbon, so it's well on the way to splitting.", "On a rigid slab the saddle has no imaginary mode, so its lowest one is left out of the rates."]}, "run_times": ["a search for a fragment's poses with the learned potential PET-MAD (161 atoms): 2,265 s on 16 vCPUs (AMD EPYC).", "a search for a step's saddles with the learned potential PET-MAD (161 atoms): 4,640 s on 16 vCPUs (AMD EPYC).", "rev-vdW-DF2 search for a saddle and its ends in our DFT code, with the learned potential PET-MAD choosing the steps, 2 runs (161 atoms): 2,863 to 11,838 s each on 16 vCPUs (AMD EPYC, Intel Xeon).", "rev-vdW-DF2 relaxation of a slab in our DFT code (125 atoms): 186 s on 16 vCPUs (Intel Xeon).", "a run of our DFT code that needed more memory, 2 runs (125 to 161 atoms): 223 to 365 s each on 16 vCPUs (AMD EPYC, Intel Xeon).", "rev-vdW-DF2 single point on a slab in our DFT code, with a search for lower electronic states, 2 runs (125 to 161 atoms): 556 to 1,316 s each on 32 vCPUs (AMD EPYC, Intel Xeon).", "r²SCAN+rVV10 single point on a slab in our DFT code, with a search for lower electronic states, 2 runs (125 to 161 atoms): 524 to 543 s each on 16 vCPUs (AMD EPYC).", "optB88-vdW single point on a slab in our DFT code, with a search for lower electronic states, 2 runs (125 to 161 atoms): 178 to 428 s each on 16 vCPUs (AMD EPYC, Intel Xeon).", "RPBE single point on a slab in our DFT code, with a search for lower electronic states, 2 runs (125 to 161 atoms): 165 to 192 s each on 16 vCPUs (AMD EPYC).", "rev-vdW-DF2 single point on a slab in our DFT code, with a search for lower electronic states (125 atoms): 92 s on 16 vCPUs (AMD EPYC).", "searches for saddles and their ends with a learned potential, and not DFT (161 atoms): 23 s on one shared H100.", "rev-vdW-DF2 force constants of an adsorbate by finite differences in our DFT code, 6 runs (161 atoms): 1,648 to 3,072 s each on 16 vCPUs (AMD EPYC, Intel Xeon)."]}